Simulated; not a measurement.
{"material": "amorphous SiO₂/largely crystalline HfO₂ with an oxide layer of Ge, at 10.9×10¹⁴ cations/cm²", "family": "thinner and thicker dipole layers between amorphous silica and largely crystalline hafnia", "design": {"dopant": "Ge", "codopant": null, "share": 50, "cations": 12}, "added_cations_1e14_per_cm2": {"Ge": 10.88}, "method": "Learned potentials made this structure. NEP89 quenched the two films, and PET-MAD relaxed them, and then, with every mass set to 25 u, melted the middle of the stack at 5000 K, held it at 3200 K for 4.5 ps, cooled it to 1400 K in 9 ps and then to 100 K, and relaxed it. r²SCAN at 500 eV (PAW, Γ point, dipole correction) then relaxed it for up to 12 steps, towards 0.12 eV/Å. Atoms tagged 0 stayed where the potentials put them, and those tagged 2 moved as one body. The undoped stacks' and crystalline oxides' values were calculated beforehand in the DFT code, with the same PAW files. A threshold shift is the vacuum step of a blank, which is the same stack with a layer of HfO₂, less this stack's. The blank's layer has as many cations as this one. What HSE06 adds to the blank is taken from a blank with eight. No cell was tested for whether bonds still join the silica to the hafnia.", "check_against_measurements": "At this dose the method failed its check. With La, Al and Y, mean shifts from the blank were 0.37 V off, where predicting no shift gives 0.29, though the three came out in the measured order. From the stack with no layer, which wasn't the check's zero, they were 0.20 V off. The measured values were interpolated or scaled from other doses, and the other elements and quantities are unchecked at this one. No measured shift was compared for Ge.", "limits": "There is no silicon channel, gate metal or fixed charge, and the layer was put at the interface by hand. The potentials have no explicit long-range electrostatics. PET-MAD's energies favour large dipoles more than r²SCAN's do, so it probably exaggerates differences between layers. The slab's free faces can set its gap. The melt's height is fixed by an assumed volume for each oxide, which the added thickness mostly repeats.", "note": "This is one small glass. Its step scatters from glass to glass by 0.6 to 1.2 V, depending on the layer, so only the mean of many is a prediction. A state's shares are as the DFT code divides it among the atoms, and another division would give other shares.", "zero_of_the_shifts": "The blank only adds HfO₂ to HfO₂, which should shift nothing, yet its vacuum step lies 0.41 ± 0.05 V from that of the stack with no layer, for an unknown cause. So the zero of these shifts is unsure by about that much, and those from the blank were mostly more negative than the measured ones. This layer's mean shift is negative from the blank and positive from the stack with no layer, so the calculation doesn't show which way it moves a threshold.", "threshold_shift_of_all_cells_V": {"mean": -0.323, "standard_error": 0.074, "cells": 127, "mean_from_the_stack_with_no_layer": 0.088}, "r2SCAN": {"vacuum_step_hafnia_less_silica_eV": -1.595, "slab_gap_eV": 3.687, "highest_filled_state_shares": {"O": 0.93, "Si": 0.0, "Hf": 0.06, "Ge": 0.0}, "lowest_empty_state_shares": {"O": 0.57, "Si": 0.01, "Hf": 0.16, "Ge": 0.27}, "threshold_shift_V": -0.122, "largest_force_left_eV_per_angstrom": 0.108, "dopants": {"Ge": {"effective_coordination_number": 4.0, "oxygen_bond_angstrom": 1.757, "share_of_its_oxygens_on_Si": 0.12, "share_of_its_oxygens_on_Hf": 0.45}}, "Si_O_Si_bridges": 46, "oxygens_on_one_Si": 4, "O_O_bonds": 0}, "structure_from_the_learned_potentials": {"cell_angstrom": [10.5, 10.5, 30.0], "elements": "O O Si O O O O O O Si Si Si Si O O Si O Si O O O Si Si O O Si O O Si O O O O Si O Si Si O O Si O O O O O O O O Si O O O Si O O O O Si Si Si Si O Si Si O O O O O Si O O Hf O O Hf O Hf Hf O O O Hf Hf O O Hf O Hf O Hf O O O Hf O Hf O O O O O Hf O O O O O O O O O O O O O O O O Hf O O Hf Hf O O O Hf O O Hf Hf O O O Hf O O Hf Hf O Hf Hf Hf Ge Ge O O Ge Ge Ge O Ge O O O O O O Ge Ge Ge O O O O O Ge O O O O O O O O O Ge Ge O", "tags": "110010010100100011101110111010101001111001101001011001010110000100111010212121212121211122222212111112212222111211112111111211222211222212212122111111111111111111111111111111111111", "positions_angstrom": [[9.971, 2.385, 12.271], [4.258, 8.399, 9.666], [0.344, 5.976, 5.998], [9.718, 9.804, 5.187], [3.822, 3.826, 10.358], [4.152, 6.838, 7.685], [7.251, 0.693, 5.071], [8.689, 4.004, 13.782], [0.529, 8.757, 7.305], [6.936, 9.758, 11.137], [0.458, 9.596, 8.677], [3.5, 6.407, 6.258], [3.584, 6.111, 13.261], [6.832, 5.11, 6.548], [0.654, 3.058, 7.73], [5.507, 4.121, 6.416], [6.962, 10.136, 9.565], [9.622, 8.5, 10.942], [9.211, 4.595, 11.166], [6.113, 8.684, 7.69], [3.042, 2.054, 8.582], [4.385, 2.87, 9.14], [8.43, 5.844, 10.507], [4.323, 5.068, 5.801], [0.434, 8.726, 11.865], [1.662, 9.651, 11.336], [0.314, 6.03, 15.658], [5.189, 3.599, 7.924], [1.392, 2.013, 8.68], [5.562, 2.706, 5.544], [7.247, 6.364, 11.543], [8.28, 10.356, 7.274], [6.741, 0.634, 11.924], [6.818, 10.139, 7.957], [4.544, 0.043, 5.154], [0.96, 2.18, 11.681], [3.678, 3.466, 11.964], [5.743, 8.798, 11.622], [9.649, 9.352, 9.558], [5.759, 1.071, 5.708], [3.595, 9.379, 7.305], [2.001, 5.814, 13.562], [5.565, 1.991, 9.869], [9.48, 6.137, 6.928], [4.182, 4.644, 12.943], [8.721, 3.647, 7.278], [3.735, 7.748, 5.296], [1.698, 9.381, 9.722], [0.486, 8.895, 5.671], [0.946, 2.528, 10.124], [9.561, 6.985, 10.444], [1.92, 6.02, 6.476], [4.563, 8.34, 8.109], [7.296, 3.065, 11.672], [1.916, 9.595, 5.226], [7.902, 5.554, 8.984], [0.292, 7.362, 5.102], [4.256, 8.344, 11.263], [6.092, 2.013, 11.422], [8.717, 0.44, 5.803], [3.476, 9.358, 5.677], [0.119, 4.393, 5.519], [10.071, 3.192, 6.513], [8.77, 3.472, 12.239], [9.642, 1.796, 5.801], [0.574, 0.648, 8.301], [3.135, 9.33, 11.876], [1.345, 0.634, 11.843], [4.716, 2.254, 12.235], [8.234, 5.179, 7.415], [8.282, 9.034, 11.655], [5.866, 0.78, 7.304], [6.621, 5.908, 23.402], [5.721, 8.167, 19.793], [4.872, 7.022, 23.112], [8.589, 9.064, 20.873], [6.619, 4.535, 24.875], [4.808, 10.006, 20.606], [1.373, 3.244, 24.503], [8.205, 7.268, 20.529], [3.123, 4.535, 24.873], [6.372, 8.458, 16.775], [8.372, 8.495, 24.498], [4.913, 4.093, 20.902], [1.374, 9.75, 22.916], [7.702, 4.945, 18.78], [8.25, 5.229, 20.723], [1.372, 3.762, 19.142], [3.12, 5.908, 23.4], [3.121, 9.785, 24.874], [10.122, 0.662, 23.398], [10.122, 4.538, 24.875], [3.122, 2.094, 24.929], [6.622, 7.344, 24.927], [2.841, 2.179, 19.29], [1.373, 4.499, 22.919], [9.292, 9.999, 17.052], [2.658, 2.549, 17.384], [6.841, 8.36, 13.982], [9.534, 3.318, 20.416], [4.23, 7.244, 17.673], [8.37, 4.5, 22.92], [8.372, 3.244, 24.502], [0.072, 8.488, 20.5], [10.122, 2.096, 24.927], [3.121, 7.344, 24.925], [4.872, 1.773, 23.112], [10.122, 7.347, 24.926], [6.511, 5.597, 14.108], [2.87, 10.48, 18.587], [6.805, 0.243, 21.224], [8.37, 9.749, 22.914], [5.561, 2.19, 16.906], [10.228, 5.707, 21.282], [6.874, 3.318, 20.786], [1.852, 6.52, 19.346], [8.371, 7.024, 23.111], [3.328, 5.802, 21.257], [6.41, 5.676, 21.392], [10.234, 2.689, 18.527], [2.981, 3.343, 21.005], [8.032, 2.015, 18.726], [1.528, 4.846, 20.763], [6.621, 0.659, 23.402], [6.447, 2.618, 14.318], [7.297, 4.202, 16.502], [10.121, 9.788, 24.868], [1.373, 8.494, 24.499], [4.871, 9.746, 22.918], [1.373, 1.776, 23.112], [8.206, 1.851, 20.719], [4.04, 6.889, 19.578], [4.873, 4.497, 22.917], [6.622, 2.094, 24.928], [6.622, 9.785, 24.874], [4.872, 8.492, 24.501], [0.742, 9.131, 18.225], [8.371, 1.775, 23.111], [3.121, 0.659, 23.403], [1.528, 10.044, 20.429], [1.371, 7.024, 23.11], [6.401, 3.229, 18.303], [10.121, 5.91, 23.403], [4.873, 3.243, 24.5], [3.473, 6.967, 16.154], [7.395, 6.846, 13.254], [2.811, 5.34, 16.242], [1.877, 0.401, 15.811], [7.218, 4.124, 14.74], [2.142, 9.791, 17.139], [2.299, 2.12, 15.77], [4.182, 6.96, 14.537], [8.678, 5.375, 17.334], [4.882, 2.467, 19.522], [5.237, 0.0, 14.982], [4.935, 5.056, 19.17], [9.848, 4.102, 17.261], [9.632, 6.712, 18.28], [1.173, 3.281, 15.062], [6.419, 9.071, 18.389], [6.588, 9.444, 15.3], [9.639, 7.183, 15.161], [8.165, 9.461, 18.798], [5.537, 10.487, 18.803], [3.697, 2.272, 14.754], [9.142, 6.979, 13.499], [8.272, 6.548, 16.087], [5.276, 1.742, 15.26], [3.182, 0.626, 21.169], [10.035, 8.768, 15.708], [3.229, 8.667, 20.443], [3.907, 6.912, 11.9], [9.749, 0.405, 21.216], [2.143, 3.079, 12.328], [2.424, 8.378, 16.168], [1.019, 1.289, 19.662], [7.844, 0.023, 15.852], [1.548, 4.988, 15.058], [0.434, 7.476, 19.035], [10.23, 1.131, 17.266]]}, "structure_after_r2SCAN": {"cell_angstrom": [10.5, 10.5, 30.0], "elements": "O O Si O O O O O O Si Si Si Si O O Si O Si O O O Si Si O O Si O O Si O O O O Si O Si Si O O Si O O O O O O O O Si O O O Si O O O O Si Si Si Si O Si Si O O O O O Si O O Hf O O Hf O Hf Hf O O O Hf Hf O O Hf O Hf O Hf O O O Hf O Hf O O O O O Hf O O O O O O O O O O O O O O O O Hf O O Hf Hf O O O Hf O O Hf Hf O O O Hf O O Hf Hf O Hf Hf Hf Ge Ge O O Ge Ge Ge O Ge O O O O O O Ge Ge Ge O O O O O Ge O O O O O O O O O Ge Ge O", "tags": "110010010100100011101110111010101001111001101001011001010110000100111010212121212121211122222212111112212222111211112111111211222211222212212122111111111111111111111111111111111111", "positions_angstrom": [[9.927, 2.308, 12.209], [4.217, 8.398, 9.654], [0.344, 5.976, 5.998], [9.718, 9.804, 5.187], [3.778, 3.777, 10.316], [4.152, 6.838, 7.685], [7.251, 0.693, 5.071], [8.579, 3.835, 13.752], [0.529, 8.757, 7.305], [6.902, 9.687, 11.128], [0.458, 9.596, 8.677], [3.5, 6.407, 6.258], [3.483, 6.038, 13.208], [6.832, 5.11, 6.548], [0.654, 3.058, 7.73], [5.507, 4.121, 6.416], [6.964, 10.116, 9.567], [9.6, 8.456, 10.932], [9.158, 4.539, 11.171], [6.113, 8.684, 7.69], [3.038, 2.028, 8.516], [4.365, 2.834, 9.1], [8.388, 5.789, 10.499], [4.323, 5.068, 5.801], [0.42, 8.663, 11.848], [1.646, 9.603, 11.339], [0.178, 5.775, 15.605], [5.189, 3.599, 7.924], [1.397, 2.002, 8.656], [5.562, 2.706, 5.544], [7.167, 6.275, 11.488], [8.28, 10.356, 7.274], [6.62, 0.539, 11.933], [6.818, 10.139, 7.957], [4.544, 0.043, 5.154], [0.93, 2.119, 11.657], [3.617, 3.408, 11.913], [5.736, 8.674, 11.578], [9.651, 9.31, 9.55], [5.759, 1.071, 5.708], [3.595, 9.379, 7.305], [1.899, 5.725, 13.513], [5.505, 1.913, 9.833], [9.48, 6.137, 6.928], [4.101, 4.583, 12.896], [8.721, 3.647, 7.278], [3.735, 7.748, 5.296], [1.691, 9.372, 9.723], [0.486, 8.895, 5.671], [0.967, 2.483, 10.11], [9.507, 6.937, 10.456], [1.92, 6.02, 6.476], [4.563, 8.34, 8.109], [7.255, 2.956, 11.596], [1.916, 9.595, 5.226], [7.885, 5.518, 8.976], [0.292, 7.362, 5.102], [4.222, 8.29, 11.246], [6.026, 1.926, 11.385], [8.717, 0.44, 5.803], [3.476, 9.358, 5.677], [0.119, 4.393, 5.519], [10.071, 3.192, 6.513], [8.71, 3.371, 12.192], [9.642, 1.796, 5.801], [0.574, 0.648, 8.301], [3.125, 9.294, 11.879], [1.31, 0.578, 11.85], [4.65, 2.198, 12.186], [8.234, 5.179, 7.415], [8.268, 9.004, 11.651], [5.866, 0.78, 7.304], [6.458, 5.584, 23.35], [5.544, 7.896, 19.728], [4.709, 6.698, 23.058], [8.396, 8.808, 20.801], [6.456, 4.212, 24.822], [4.633, 9.719, 20.575], [1.21, 2.921, 24.45], [8.034, 7.003, 20.511], [2.96, 4.212, 24.82], [6.121, 8.229, 16.7], [8.209, 8.171, 24.445], [4.755, 3.827, 20.828], [1.211, 9.426, 22.863], [7.528, 4.661, 18.723], [8.086, 4.966, 20.656], [1.203, 3.496, 19.071], [2.957, 5.584, 23.347], [2.958, 9.462, 24.822], [9.959, 0.338, 23.346], [9.958, 4.214, 24.822], [2.959, 1.771, 24.876], [6.459, 7.021, 24.874], [2.682, 1.922, 19.203], [1.21, 4.176, 22.866], [9.098, 9.76, 17.008], [2.533, 2.328, 17.301], [6.746, 8.162, 13.922], [9.384, 3.03, 20.368], [3.997, 7.061, 17.64], [8.207, 4.176, 22.867], [8.209, 2.92, 24.449], [-0.117, 8.228, 20.413], [9.959, 1.773, 24.874], [2.958, 7.02, 24.872], [4.709, 1.449, 23.059], [9.959, 7.024, 24.873], [6.388, 5.389, 14.014], [2.687, 10.244, 18.498], [6.655, -0.054, 21.174], [8.207, 9.426, 22.862], [5.454, 1.874, 16.815], [10.062, 5.413, 21.231], [6.704, 3.024, 20.743], [1.665, 6.242, 19.294], [8.208, 6.7, 23.058], [3.16, 5.52, 21.205], [6.242, 5.391, 21.331], [10.066, 2.422, 18.464], [2.822, 3.067, 20.928], [7.879, 1.716, 18.685], [1.358, 4.554, 20.701], [6.458, 0.335, 23.349], [6.336, 2.402, 14.233], [7.116, 3.981, 16.427], [9.958, 9.464, 24.815], [1.21, 8.171, 24.446], [4.708, 9.422, 22.864], [1.21, 1.452, 23.059], [8.047, 1.588, 20.685], [3.851, 6.625, 19.526], [4.71, 4.174, 22.864], [6.459, 1.771, 24.875], [6.459, 9.462, 24.82], [4.709, 8.168, 24.448], [0.588, 8.852, 18.158], [8.208, 1.452, 23.058], [2.958, 0.335, 23.35], [1.347, 9.779, 20.345], [1.208, 6.701, 23.057], [6.253, 2.931, 18.218], [9.958, 5.586, 23.35], [4.71, 2.92, 24.448], [3.323, 6.8, 16.082], [7.292, 6.654, 13.212], [2.721, 5.147, 16.136], [1.723, 0.207, 15.728], [7.078, 3.917, 14.662], [1.951, 9.571, 17.047], [2.179, 1.913, 15.684], [4.092, 6.85, 14.498], [8.499, 5.116, 17.27], [4.726, 2.228, 19.421], [5.086, -0.226, 14.849], [4.753, 4.82, 19.112], [9.653, 3.826, 17.203], [9.454, 6.404, 18.264], [1.071, 3.095, 14.971], [6.206, 8.821, 18.323], [6.408, 9.21, 15.238], [9.517, 6.948, 15.118], [7.958, 9.173, 18.723], [5.344, 10.241, 18.777], [3.583, 2.078, 14.676], [9.036, 6.779, 13.451], [8.137, 6.322, 16.036], [5.155, 1.508, 15.152], [3.016, 0.349, 21.101], [9.87, 8.537, 15.679], [3.042, 8.409, 20.383], [3.812, 6.859, 11.858], [9.605, 0.11, 21.167], [2.092, 3.032, 12.311], [2.245, 8.184, 16.042], [0.851, 1.03, 19.593], [7.649, -0.216, 15.825], [1.451, 4.802, 14.963], [0.257, 7.208, 18.968], [10.083, 0.855, 17.213]]}, "run_times": ["melt and quench of 2 cells with the learned potential PET-MAD, 64 runs (180 atoms): 3,212 to 9,440 s each on 4 vCPUs (AMD EPYC, Intel Xeon).", "r²SCAN relaxation, 128 runs (180 atoms): 86 to 940 s each on 16 vCPUs (AMD EPYC, Intel Xeon).", "HSE06 single point, 4 runs (180 atoms): 495 to 1,134 s each on 16 vCPUs (AMD EPYC)."]}